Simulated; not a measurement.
{"formula": "HgZn3Te4", "space_group": "Pmn2_1", "property": "point defect", "of": {"defect": "V on Zn's site", "site": ["Zn", "2a", 0, 0.8273, 0.4953]}, "method": {"name": "HSE06 supercell at one k-point, with the atoms held where r²SCAN+rVV10 left them after a search in PBEsol, and corrected for its size", "program": "VASP 6.6.1, with our DFT code for the band gap and the permittivities, and pydefect 0.10.1 for the correction", "known_error": "Twelve levels of V to Ni in five semiconductors, none an oxide or halide, lay 0.2 eV too near the valence band on average and up to 0.75."}, "notes": ["Charges from +3 to −3 were calculated, in a supercell of 48 atoms whose images lie 10.4 Å apart. There, at one mean-value k-point, away from Γ, VASP relaxed 42 defect structures with PBEsol, and then, with r²SCAN+rVV10, the best at each charge that the defect held. A relaxation stops, often at its first step in the second functional, once it is predicted to gain under 4 meV more in the first or 8 meV in the second, and that gain is counted. One that runs out of steps may have up to 50 meV left. The size correction (after Kumagai and Oba) uses a static permittivity of 11.6 to 12.3 by axis. Of two sites it is on the one that is lowest at a charge of +3, by 0.02 eV in PBEsol. Its other charges were started only there, and on another site its levels may differ.", "Where V has a partly filled d or f shell, its levels are less sure, since its structures and spins come from semilocal functionals, and a hybrid too can misplace such a shell.", "Only the nearest neighbours are listed, so longer bonds may be left out.", "The remaining notes are on the crystal's structure and ground state.", "Without spin–orbit coupling, a narrow gap in r²SCAN+rVV10 of a compound of Sb, Te, Hg or Tl can be too wide as well as too narrow.", "With spin–orbit coupling a gap in r²SCAN+rVV10 is usually too narrow, so it needn't be nearer the real one than the gap without."], "structure": {"cell": {"a": 8.719, "b": 7.549, "c": 7.193}, "sites": [["Hg", "2a", 0, 0.1658, 0], ["Zn", "2a", 0, 0.8273, 0.4953], ["Zn", "4b", 0.2496, 0.335, 0.4935], ["Te", "2a", 0, 0.1617, 0.3906], ["Te", "2a", 0, 0.8155, 0.8617], ["Te", "4b", 0.2388, 0.6594, 0.3604]], "relaxed_in": "r²SCAN+rVV10", "starting_structure": "a calculated one from the Alexandria database"}, "values": {"host_band_gap_eV": 1.64, "stable_charges": [1, 0], "transition_levels": [{"charges": "+1/0", "above_valence_band_eV": 0.53, "below_conduction_band_eV": 1.11}]}, "ground_state": {"method": "r²SCAN+rVV10", "program": "our DFT code", "energy_above_hull_meV_per_atom": 9, "magnetic_order": "none"}, "notes_on_the_results": {"notes": ["VASP then ran HSE06 on six of the defect's structures and on the perfect cell, with the atoms held. Those are the states that were stable in r²SCAN or might become so, with any other spin that lay lowest in PBEsol but that neither of the two could hold, and the hybrid hasn't tested any other charge. The valence-band top is the perfect cell's highest level, moved by r²SCAN's step from its k-point to the true top, and the gap of 1.6 eV is HSE06's by our DFT code. These values leave out spin–orbit coupling, which narrows the ground state's gap by 0.25 eV.", "As the Fermi level rises through the gap, the defect's charge goes from +1 to 0. (+1/0) lies 0.53 eV above the valence-band top and 1.11 eV below the conduction-band bottom. No negative state was found to be stable in the gap (though the crossing (0/−1) lies only 0.36 eV inside the conduction band).", "Counting from the valence-band top, the study from r²SCAN+rVV10's energies, in the same gap, has (+1/0) at 0.74 eV.", "At a charge of +1, with two unpaired electrons and 88% of the atoms' spin on one V, it has 4 Te at 2.65 to 2.67 Å, where Zn had 4 Te at 2.63 Å. At a charge of 0, with three unpaired electrons and 93% of the atoms' spin on one V, it has 4 Te at 2.70 to 2.72 Å, where Zn had 4 Te at 2.63 Å.", "In HSE06 some of the charge is in a band at a charge of +2, −2 and −3, so those are left out."]}, "run_times": {"this_property": ["Our DFT code, r²SCAN single point, 2 runs (16 atoms): 12 s (24 k-points) and 52 s (96 k-points) on 4 vCPUs.", "Our DFT code, r²SCAN single point with band energies (16 atoms, 24 k-points, bands at 54 k-points): 18 s on 16 vCPUs (AMD EPYC).", "Our DFT code, r²SCAN single point with band energies, 2 runs (16 atoms): 21 s (54 k-points, bands at 4 k-points) and 34 s (24 k-points, bands at 9 k-points) on 4 vCPUs.", "Our DFT code, HSE06 single point with band energies (16 atoms, 36 k-points, bands at 2 k-points): 2.8 min on 32 vCPUs (AMD EPYC).", "Our DFT code, r²SCAN DFPT Γ-point phonons, permittivity and Born charges with their ground state (16 atoms, 48 k-points, 180-point k-mesh for the density and further k-points of its own for the field's response): 13 min on 16 vCPUs (Intel Xeon).", "pydefect, finite-size charge corrections, 51 runs: 2 to 3 s each on 4 vCPUs (AMD EPYC), summing to 2.0 min.", "Its runs, timed or not, include those on the perfect crystal, and the semilocal search for the defect's structures."]}}